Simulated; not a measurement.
{"formula": "Ba2Sr2Ca", "space_group": "Immm", "property": "magnetic ground state among collinear orders", "method": {"name": "r²SCAN", "program": "dft", "known_error": "On metals with no moment on V to Ni or in an f shell in our tests, it told rightly whether a magnet has a net moment or is an antiferromagnet in 4 of 7, gave moments to 7 of 18 that have no magnetic order, and made weak magnets' moments several times too large. Its competing phases and elements may have used any of our builds. Put on one zero, their energies agreed within 0.13 meV per atom in nine of ten, but about one magnetic run in fifty ended in another state."}, "notes": ["The moments are spins alone, and a site's is that within a sphere whose radius is about 0.4 of its atom's shortest bond.", "The polarisation is averaged over about 0.1 eV, and is negative since it favours the spin of the negative moments."], "caution": "Some of these results are doubtful; see the notes after them.", "structure": {"cell": {"a": 4.125, "b": 6.832, "c": 20.157}, "sites": [["Ba", "4i", 0, 0, 0.2037], ["Sr", "4j", 0.5, 0, 0.4045], ["Ca", "2b", 0, 0.5, 0.5]], "relaxed_in": "r²SCAN", "starting_structure": "a calculated one from the Alexandria database"}, "values": {"magnetic_order": "ferrimagnetic", "kind_of_order_is_decided_in_this_method": false, "net_moment_μB_per_formula_unit": 0.01, "magnetisation_T": 0.0, "site_moments_μB": {"Ca": 0.06}, "spin_polarisation_at_fermi_level_percent": -24, "list_of_orders": [{"order": "weak moments", "energy_meV_per_magnetic_atom": 0}, {"order": "no moments", "energy_meV_per_magnetic_atom": 222}]}, "ground_state": {"method": "r²SCAN", "program": "dft", "energy_above_hull_meV_per_atom": 49}, "notes_on_the_results": {"notes": ["A rougher run with slight opposed spins ended close enough in energy to parallel spins that those may not be the lowest, so the kind of order isn't decided.", "By their coarse meshes of k-points, the list's energies can be several meV off.", "The sites' moments are largely cancelled by an opposed spin that is spread over the other atoms and between them. DFT often gives a metal weak moments that the real one lacks, so this one's may not be real.", "This is the lowest state found from seven collinear starts. The list's distances and energies, per Ca, are from rougher runs with fewer k-points, on the structure relaxed from parallel spins. With the two compared states relaxed and with the full k-points, the best other state whose large spins aren't parallel, which has no moments, lies 198 meV per Ca higher. One rougher run, whose opposed spins are slight within the atomic spheres, ended 32 meV per Ca above parallel spins, and isn't counted among the other states. So parallel spins may lead by less or not at all."]}}